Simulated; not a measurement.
{"formula": "Ba2LaSbO6", "space_group": "R-3", "property": "Seebeck coefficient against doping and temperature", "of": {"carriers": "holes"}, "method": {"name": "Boltzmann equation at a constant relaxation time, on HSE06's bands with spin–orbit coupling, as our own script fitted them to its levels and r²SCAN's", "program": "The DFT code and BoltzTraP2 26.3.1"}, "notes": ["BoltzTraP2 interpolated the bands from 317 k-points that symmetry leaves distinct, and misses further points near the edges by about 1 meV.", "Each mass is that of one parabolic band with as many holes and the same conductivity or Seebeck coefficient.", "The values without an axis are for grains of all orientations side by side.", "While one sign of carrier conducts, the coefficient depends on how the relaxation time changes with energy, and not on its length. The second set of values has scattering in proportion to the density of states, which in doped crystals missed measurements by more, nearly always falling short, and sometimes had the wrong sign.", "Doping only moves the Fermi level in the static crystal's bands, which is crude at 10²¹ per cm³. Phonon drag and polarons are left out, and whether the crystal can be so doped or so heated isn't calculated.", "The remaining notes are on the crystal's structure and ground state.", "The gap in r²SCAN is typically 20 to 30% too narrow, by our tests."], "caution": "Some of these results are doubtful; see the notes after them.", "structure": {"cell": {"a": 6.14, "c": 14.852}, "sites": [["Ba", "6c", 0, 0, 0.2517], ["La", "3a", 0, 0, 0], ["Sb", "3b", 0, 0, 0.5], ["O", "18f", 0.031, 0.4669, 0.2441]], "relaxed_in": "r²SCAN", "starting_structure": "a calculated one from the Materials Project"}, "values": {"net_doping_per_cm3": [1e+18, 1e+19, 1e+20, 1e+21], "seebeck_coefficient_microvolt_per_K": {"300 K": [796, 597, 398, 197], "600 K": [841, 642, 444, 245], "900 K": [884, 685, 487, 290]}, "seebeck_coefficient_with_scattering_by_density_of_states_microvolt_per_K": {"300 K": [772, 574, 375, 175], "600 K": [824, 626, 428, 229], "900 K": [875, 677, 479, 283]}, "seebeck_coefficient_by_axis_microvolt_per_K": {"a": {"300 K": [796, 598, 399, 198], "600 K": [840, 642, 443, 244], "900 K": [881, 683, 484, 287]}, "c": {"300 K": [794, 596, 397, 195], "600 K": [842, 644, 446, 247], "900 K": [889, 690, 492, 295]}}, "conductivity_over_relaxation_time_1e18_per_ohm_m_s": {"300 K": [0.006, 0.06, 0.6, 6.1], "600 K": [0.0047, 0.047, 0.47, 4.6], "900 K": [0.0039, 0.039, 0.39, 3.8]}, "conductivity_over_relaxation_time_by_axis_1e18_per_ohm_m_s": {"a": {"300 K": [0.006, 0.06, 0.6, 6.1], "600 K": [0.0048, 0.048, 0.48, 4.6], "900 K": [0.0039, 0.039, 0.39, 3.8]}, "c": {"300 K": [0.006, 0.06, 0.6, 6.0], "600 K": [0.0047, 0.047, 0.47, 4.5], "900 K": [0.0039, 0.039, 0.39, 3.8]}}, "fermi_level_below_the_valence_band_top_eV": {"300 K": [-0.18, -0.12, -0.06, 0.01], "600 K": [-0.41, -0.29, -0.17, -0.05], "900 K": [-0.66, -0.48, -0.3, -0.11]}, "conductivity_mass_in_electron_masses": {"300 K": [4.7, 4.7, 4.7, 4.7], "600 K": [5.9, 5.9, 6.0, 6.2], "900 K": [7.2, 7.2, 7.2, 7.5]}, "seebeck_mass_in_electron_masses": {"300 K": [10, 10, 10, 9.4], "600 K": [7.4, 7.4, 7.3, 7.0], "900 K": [6.8, 6.8, 6.8, 6.7]}, "highest_power_factor_over_relaxation_time_1e10_W_per_m_K2_s": {"300 K": 24, "600 K": 27, "900 K": 32}, "doping_at_that_power_factor_per_cm3": {"300 K": 1e+21, "600 K": 1e+21, "900 K": 1e+21}, "seebeck_coefficient_at_that_power_factor_microvolt_per_K": {"300 K": 197, "600 K": 245, "900 K": 290}, "gap_of_these_bands_eV": 5.86}, "ground_state": {"method": "r²SCAN", "program": "dft", "energy_above_hull_meV_per_atom": 0, "magnetic_order": "none"}, "notes_on_the_results": {"notes": ["The bands are r²SCAN's, corrected by a fit to HSE06's own levels at 51 k-points. Near the edges the fit misses a point that is left out of it by about 4 meV, on average.", "The bands have a gap of 5.86 eV, against a gap of 4.92 eV in r²SCAN with spin–orbit coupling. HSE06 places f bands only roughly, so these results would be unreliable if the narrow f bands of La lay near a band edge, which this calculation doesn't tell.", "Within 0.3 eV of their top, the valence bands have maxima at the zone-boundary point k = (0, 0.5, 1) (3 valleys), at Γ (one valley, shared by 2 bands, 0.13 eV lower) and at a point near k = (0.31, 0.36, 0.44) (6 valleys, 0.18 eV lower). Here k is in the reciprocal axes of the conventional cell. Valleys with a barrier of under 15 meV between them count as one.", "The highest power factor is sought among the dopings of 10¹⁷ to 10²¹ per cm³ that give the coefficient the carriers' own sign, and leave the Fermi level within 0.5 eV of the gap. At 300, 600 and 900 K it is still rising at one of those limits."], "on_the_method": {"known_error": "In our only tests with gaps over 1 eV in r²SCAN, on three oxides and TiCoSb, whose gaps reach 2.2 eV, it fell short of all 14 measured coefficients, typically by a third."}}, "run_times": {"this_property": ["r²SCAN+SOC single point with band energies, 7 runs (10 atoms, 4×4×4 k-mesh): from 6 s (bands at 6 k-points) to 26 s (bands at 143 k-points) on 16 vCPUs (AMD EPYC), summing to 1.7 min.", "Gaussian-process model of a hybrid's correction to the bands, 3 runs: 2 to 4 s each on 4 vCPUs (AMD EPYC), summing to 9 s.", "HSE06+SOC single point with band energies, 2 runs (10 atoms, 3×3×3 k-mesh, light settings): 77 s (bands at 20 k-points) and 2.1 min (bands at 25 k-points) on 16 vCPUs (AMD EPYC).", "BoltzTraP2, band interpolation and Boltzmann transport (10 atoms, 15 bands, 317 irreducible k-points): 5 s on 4 vCPUs (AMD EPYC).", "BoltzTraP2, band interpolation and search for valleys (10 atoms, 15 bands, 317 irreducible k-points): 3 s on 4 vCPUs (AMD EPYC).", "Together these used 82 vCPU-minutes."]}}